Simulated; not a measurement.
{"formula": "BiTiWO6", "space_group": "C2", "property": "band gap and magnetic moments under pressure", "method": {"name": "r²SCAN+U (U = 1.4 eV on Ti and 3 eV on W), from cells of slightly less and more volume with the shape and atoms relaxed, at 0 K", "program": "dft", "known_error": "In our tests of r²SCAN on nine mostly stiff crystals without moments, the gap's dE/d ln V was on average 1.0 eV from the measured one and its dE/dP 7 meV per GPa, though a soft crystal's error per GPa can be many times that, and those tests say nothing of a magnet's slopes."}, "notes": ["The remaining notes are on the crystal's structure and ground state.", "The ground state's two gaps alone don't show whether spin–orbit coupling has inverted the bands.", "The gap in r²SCAN+U may be too narrow, but a U on Mo or W can also open a gap in a crystal that is really a metal.", "The magnetic orders were compared without spin–orbit coupling, which is strong on W, and can change which is lowest.", "r²SCAN+U can choose the wrong magnetic order, or give one to a crystal that really has none.", "A U can give moments to a compound with one d electron that really has none, as it does the metal SrVO₃, and VO₂, whose ions really pair.", "With a U, an order of the d orbitals can distort a crystal far more than it really does."], "caution": "Some of these results are doubtful; see the notes after them.", "structure": {"cell": {"a": 5.19, "b": 9.082, "c": 9.907, "beta": 90.34}, "sites": [["Bi", "4c", 0.001, 0, 0.2503], ["Ti", "2a", 0, 0.6535, 0], ["Ti", "2b", 0, 0.325, 0.5], ["W", "2a", 0, 0.3281, 0], ["W", "2b", 0, 0.6582, 0.5], ["O", "4c", 0.1311, 0.4942, 0.8889], ["O", "4c", 0.1316, 0.491, 0.3949], ["O", "4c", 0.1753, 0.1755, 0.3895], ["O", "4c", 0.1811, 0.8061, 0.395], ["O", "4c", 0.1865, 0.171, 0.8909], ["O", "4c", 0.1928, 0.8066, 0.896]], "relaxed_in": "r²SCAN+U (U = 1.4 eV on Ti and 3 eV on W)", "starting_structure": "a calculated one from the Alexandria database"}, "values": {"gap_slope_with_pressure_meV_per_GPa": -5.7, "gap_slope_with_log_volume_eV": 0.76, "least_direct_gap_slope_with_log_volume_eV": 0.32, "log_moment_slope_with_log_volume": 0.13, "hydrostatic_bulk_modulus_GPa": 133}, "ground_state": {"method": "r²SCAN+U", "program": "dft", "energy_above_hull_meV_per_atom": 59, "band_gap_eV": 0.96, "band_gap_with_spin_orbit_eV": 0.71, "magnetic_order": "ferromagnetic"}, "notes_on_the_results": {"notes": ["With 2% less and more volume (steps of 0.02 in ln V), and the shape and atoms relaxed, in the same magnetic order, the pressure changes by +2.86 and −2.46 GPa, which is a bulk modulus of 133 GPa. Each 1% of volume changes a by 0.17%, b by 0.26% and c by 0.57%, and the angles too.", "The r²SCAN+U gap changes by −12 meV when squeezed and by +18 meV when stretched, so dE/d ln V is 0.76 eV and dE/dP is −5.7 meV per GPa.", "The least direct gap changes by −4 meV when squeezed and by +9 meV when stretched, so its dE/d ln V is 0.32 eV and its dE/dP is −2.4 meV per GPa. The two sides differ, so that slope is rough.", "The integral of the spin density's size, which is 0.12 μB per atom, changes by −0.26% when squeezed and by +0.25% when stretched, so d ln m/d ln V is 0.13. The net moment doesn't change.", "A small strain leads to a lower energy, so the structure may be unstable, and these results are for it with its symmetry kept.", "A slope of under 1 eV in the volume is within the method's error, so even its sign is unsure.", "Spin–orbit coupling may invert the bands, and these values, which leave it out, could then be far off.", "The remaining notes are on the crystal's structure and ground state.", "The crystal's relaxation began in space group P-31c with 18 atoms in the primitive cell, and didn't keep that symmetry."]}, "run_times": {"this_property": ["r²SCAN+U relaxation in a fixed cell, 7 runs (18 atoms, 160 k-points, spin-polarised): from 31 s (1 step) to 2.7 min (8 steps) on 16 vCPUs (AMD EPYC), summing to 12 min.", "r²SCAN+U single point with band energies, 3 runs (18 atoms, 160 k-points, bands at 57 k-points, spin-polarised): 34 to 39 s each on 16 vCPUs (AMD EPYC), summing to 1.8 min.", "Together these used 3.7 vCPU-hours."]}}